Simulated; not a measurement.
{"formula": "NiCo16FeS16", "space_group": "P4/mmm", "property": "electric field gradients and quadrupole couplings", "method": {"name": "r²SCAN", "program": "our DFT code", "known_error": "In our tests on 74 crystals, none a known magnet or with a U, 83 quadrupole couplings lay typically 10% from the measured ones, but small ones can be far off, and in four salts with nearly degenerate d orbitals Fe's Mössbauer splittings were mostly 1.6 to 3 times too large."}, "notes": ["The gradients are for atoms at rest. Vzz is the tensor's principal value of largest size. A coupling is the size of eQVzz/h, for the isotope's tabulated quadrupole moment Q (Stone, IAEA, INDC(NDS)-0833, 2021). A site's number counts its element's sites in the structure's order.", "The gradient at Ni is less sure than the known error says. In our repeats of gradients over 0.3 × 10²¹ V/m² that passed our other checks, our DFT code's and VASP's sizes differed by over a quarter at 17 of 48 sites of Ni and 12 of 44 of Ir, against 4% of all others.", "The gradients are those of the magnetic state, whose order, uneven filling of the orbitals or slight distortion can give a site a gradient or an asymmetry that the structure's symmetry forbids. Where it makes a site's atoms differ, the largest is given. An NQR line leaves out the hyperfine field of that order, which would split it."], "caution": "Some of these results are doubtful; see the notes after them.", "values": {"sites": {"Ni": {"Vzz_1e21_V_per_m2": 0.19, "asymmetry": 0.0, "isotope": "61Ni", "quadrupole_coupling_size_MHz": 0.728, "highest_NQR_line_MHz": 0.364}, "Co1": {"Vzz_1e21_V_per_m2": -2.35, "asymmetry": 0.11, "Vzz_axis": "towards a neighbouring S", "isotope": "59Co", "quadrupole_coupling_size_MHz": 23.9, "highest_NQR_line_MHz": 5.12}, "Co2": {"Vzz_1e21_V_per_m2": -3.02, "asymmetry": 0.35, "Vzz_axis": "towards a neighbouring S", "isotope": "59Co", "quadrupole_coupling_size_MHz": 30.7, "highest_NQR_line_MHz": 6.49}, "Fe": {"Vzz_1e21_V_per_m2": 0.13, "asymmetry": 0.0}, "S1": {"Vzz_1e21_V_per_m2": 0.75, "asymmetry": 0.0, "isotope": "33S", "quadrupole_coupling_size_MHz": 1.26, "highest_NQR_line_MHz": 0.628}, "S2": {"Vzz_1e21_V_per_m2": -1.4, "asymmetry": 0.0, "isotope": "33S", "quadrupole_coupling_size_MHz": 2.36, "highest_NQR_line_MHz": 1.18}, "S3": {"Vzz_1e21_V_per_m2": -0.65, "asymmetry": 0.34, "isotope": "33S", "quadrupole_coupling_size_MHz": 1.08, "highest_NQR_line_MHz": 0.551}, "S4": {"Vzz_1e21_V_per_m2": 0.73, "asymmetry": 0.84, "isotope": "33S", "quadrupole_coupling_size_MHz": 1.23, "highest_NQR_line_MHz": 0.684}, "S5": {"Vzz_1e21_V_per_m2": -1.33, "asymmetry": 0.02, "isotope": "33S", "quadrupole_coupling_size_MHz": 2.23, "highest_NQR_line_MHz": 1.11}}}, "structure": {"cell": {"a": 6.89, "c": 9.754}, "sites": [["Ni", "1a", 0, 0, 0], ["Co", "8s", 0.2519, 0, 0.3748], ["Co", "8t", 0.2471, 0.5, 0.1274], ["Fe", "1d", 0.5, 0.5, 0.5], ["S", "2g", 0, 0, 0.2427], ["S", "2h", 0.5, 0.5, 0.2639], ["S", "4i", 0, 0.5, 0.2525], ["S", "4j", 0.2423, 0.2423, 0], ["S", "4k", 0.2637, 0.2637, 0.5]], "relaxed_in": "r²SCAN", "starting_structure": "a calculated one from the Materials Project"}, "ground_state": {"method": "r²SCAN", "program": "our DFT code", "energy_above_hull_meV_per_atom": 72, "magnetic_order": "antiferromagnetic", "kind_of_order_is_decided_in_this_method": false}, "notes_on_the_results": {"notes": ["By Löwdin's projections, Co1's d orbitals hold 7.96 electrons, and dxy + dx²−y² − (dxz + dyz)/2 − dz² is −0.06, with z along the axis of Vzz; Co2's d orbitals hold 7.96 electrons, and dxy + dx²−y² − (dxz + dyz)/2 − dz² is −0.08, with z along the axis of Vzz. These counts move charge from anions to cations, so they compare only between sites with like neighbours, and to about 0.03 electron. A positive imbalance makes Vzz more positive, but uneven p orbitals, which aren't counted, often outweigh it.", "At Ni, Fe, S1, S2, S3, S4 and S5, a coarser mesh of k-points may change the gradient by up to a quarter, or by 0.04 × 10²¹ V/m² where it is small.", "Where the asymmetry is near 1, Vzz's sign and axis say little.", "The remaining notes are on the crystal's structure and ground state.", "The magnetic order is undecided, since the lowest states are too close to rank with confidence. DFT often gives a metal weak moments that the real one lacks, so this one's may not be real."]}, "run_times": {"this_property": ["Our DFT code, r²SCAN single point with electric field gradients, 2 runs (34 atoms, spin-polarised): 3.5 min (108 k-points) and 5.4 min (216 k-points) on 16 vCPUs (Intel Xeon).", "Our DFT code, r²SCAN single point (34 atoms, 245 k-points, spin-polarised): 11 min on 16 vCPUs (Intel Xeon).", "Together these used 5.3 vCPU-hours."]}}